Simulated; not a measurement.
{"formula": "Mg2AlPaS6", "space_group": "R3", "property": "refractive index and optical absorption", "method": {"name": "r²SCAN by independent particles, moved to HSE06's gap, without excitons, local fields, phonons or spin–orbit coupling", "program": "dft", "known_error": "In our tests on 54 crystals with direct gaps over 1.2 eV, it missed the refractive index measured below the gap by 3% on average, while Abbe numbers were about a quarter too high, and absorption near the edge was often only half the measured."}, "notes": ["If p, d or f levels of Pa form a band edge, spin–orbit coupling mixes them, which can brighten a weak or forbidden transition, though not one that parity forbids. r²SCAN misplaces the f levels of Pa, so the transitions from or to them are unreliable.", "The onsets share the error of HSE06's gap. In our three tests on gaps that end in an empty f level, HSE06 without spin–orbit coupling lay 0 to 1.1 eV above the measured optical gap.", "Coordinates of k are in the reciprocal axes of the conventional cell.", "The remaining notes are on the crystal's structure and ground state.", "Few compounds of Pa have been made, so a missing competing phase is likelier than usual.", "The gap in r²SCAN is typically 20 to 30% too narrow, by our tests.", "With spin–orbit coupling a gap in r²SCAN is usually too narrow, so it needn't be nearer the real one than the gap without."], "caution": "Some of these results are doubtful; see the notes after them.", "values": {"refractive_index_at_long_wavelengths": 2.5, "electronic_permittivity": 6.25, "refractive_index_at_589_nm": 2.68, "refractive_index_at_589_nm_by_polarisation": {"across c": 2.67, "along c": 2.69}, "birefringence_at_long_wavelengths": 0.02, "birefringence_at_589_nm": 0.022, "abbe_number": 9.8, "onset_of_direct_absorption_at_1_per_μm_eV": 2.98, "onset_above_band_gap_eV": 0.23, "onset_of_direct_absorption_at_10_per_μm_eV": 3.25, "direct_absorption_at_589_nm_per_μm": 0, "efficiency_of_an_ideal_solar_cell_0.5_μm_thick_by_direct_absorption_percent": 4.4}, "structure": {"cell": {"a": 6.415, "c": 17.563}, "sites": [["Mg", "3a", 0, 0, 0], ["Mg", "3a", 0, 0, 0.4993], ["Al", "3a", 0, 0, 0.6936], ["Pa", "3a", 0, 0, 0.1934], ["S", "9b", 0.0239, 0.3348, 0.7651], ["S", "9b", 0.0382, 0.672, 0.2722]], "relaxed_in": "r²SCAN", "starting_structure": "a calculated one from the Alexandria database"}, "ground_state": {"method": "r²SCAN", "program": "dft", "energy_above_hull_meV_per_atom": 79, "magnetic_order": "none"}, "notes_on_the_results": {"notes": ["Every transition is moved up by 0.88 eV, which makes the least direct gap 2.95 eV, as in HSE06. The band gap in HSE06 is 2.75 eV, and without phonons nothing is absorbed between the two.", "The transition across r²SCAN's least direct gap, at a point near k = (0.33, 0.19, 0.33), is weak: its Kane energy 2|p|²/m is 0.02 eV, as a mean over polarisations. The first transition at that point whose mean Kane energy is 1 eV or more lies 2.35 eV higher.", "The polarisations' onsets lie close together: their spread, from where one reaches 1 per μm to where all do, is 0.03 eV.", "Up to 10 eV, the mean ε₂, smoothed by 0.1 eV, has peaks of 6.4 at 4.0 eV, 7.6 at 5.7 eV and 8.1 at 8.5 eV.", "Sunlight (AM1.5G) offers 3.5 mA/cm² above the band gap of 2.75 eV, of which a film 500 nm thick on a mirror, with no reflection at its front, absorbs 2.0 by direct transitions. With only the radiative loss of a perfect absorber with that gap, a film's efficiency would be 4.4%.", "Spin–orbit coupling, which is left out, narrows the least direct gap by 0.10 eV, and may move the onsets by as much."]}, "run_times": {"this_property": ["HSE06 single point with band energies (10 atoms, 4×4×4 k-mesh, bands at 4 k-points): 73 s on 16 vCPUs (Intel Xeon).", "r²SCAN single point with independent-particle optics (10 atoms, 98 k-points, 89 bands, k·p interpolation between the k-points): 42 s on 4 vCPUs (Intel Xeon).", "r²SCAN single point with independent-particle optics (10 atoms, 98 k-points, 1 k-point for the optics, 29 empty bands): 15 s on 4 vCPUs (Intel Xeon).", "Together these used 23 vCPU-minutes."]}}